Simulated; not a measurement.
{"formula": "YPdPt4", "space_group": "F-43m", "property": "optical response and colour of a metal", "method": {"name": "r²SCAN", "program": "dft", "known_error": "In our tests on 21 metals, its reflectance near 633 nm missed the measured one by 4 percentage points in the median, but by 19 to 28 in copper, TiN and AuAl₂, and in an earlier test by 38 in VN."}, "notes": ["The spectrum is that of independent particles, without local fields or spin–orbit coupling. The free electrons' damping isn't calculated, but taken as 0.1 eV. The transitions between bands are smeared by 0.1 eV, and their lifetimes, which would smooth peaks and dips, are left out.", "A reflectance is a flat surface's at normal incidence, and the colour is that of its mirror reflection in daylight. They and ε are means over polarisations. The film is free-standing and has that mean ε, and the sunlight is AM1.5G. The sphere is far smaller than the wavelength, and a value for a range is a mean over photon energy. The dip is the lowest clear local minimum from 390 to 750 nm, and its place is only rough.", "The lowest plasmon is taken as the first energy at which ε₁ rises through zero with an ε₂ under 2, or under 5 if that zero is sharp."], "caution": "The crystal's structure or ground state is in some doubt; see the notes after the results.", "structure": {"cell": {"a": 7.479}, "sites": [["Y", "4a", 0, 0, 0], ["Pd", "4c", 0.25, 0.25, 0.25], ["Pt", "16e", 0.6246, 0.6246, 0.6246]], "relaxed_in": "r²SCAN", "starting_structure": "a calculated one from the Open Quantum Materials Database"}, "values": {"unscreened_plasma_energy_of_free_electrons_eV": 4.17, "lowest_plasmon_eV": null, "interband_onset_eV": null, "reflectance_percent": {"450 nm": 62, "550 nm": 66, "633 nm": 60, "650 nm": 58}, "permittivity_at_633_nm": {"ε1": 0.13, "ε2": 29}, "dip_in_reflectance": {"wavelength_nm": 670, "reflectance_percent": 57}, "interband_ε2": {"0.5 eV": 93, "0.75 eV": 56, "1 eV": 52, "1.25 eV": 38, "1.5 eV": 30, "2 eV": 30, "3 eV": 12, "5 eV": 8.3}, "colour_CIELAB": {"L*": 84, "a*": -4, "b*": 2, "C*": 5}, "sunlight_absorbed_by_an_opaque_piece_percent": 34, "daylight_through_a_10_nm_film_percent": 15, "absorption_of_a_small_sphere_in_water_um2_per_um3": {"400 to 700 nm": 14, "700 to 1350 nm": 4.2}, "mean_interband_ε2_from_800_to_2500_nm": 49}, "ground_state": {"method": "r²SCAN", "program": "dft", "energy_above_hull_meV_per_atom": 0, "magnetic_order": "none"}, "notes_on_the_results": {"notes": ["The mean ε₁ first rises through zero at 1.84 eV, but with an ε₂ of 25 that is too damped to count as a plasmon. The mean ε has no plasmon up to 24 eV.", "Up to 8 eV, the mean ε₂ of the transitions between bands has a local peak of 9.0 at 4.7 eV. It is already over 1 at 0.3 eV, the lowest energy that is looked at, so no onset is given.", "Between 0.5 and 5 eV, a small sphere of it in water absorbs with its most prominent peak at 4.08 eV, where its cross-section for each volume is 60 μm² per μm³ and ε is −1.6 + 6.8i. The sphere's plasmon needs ε₁ near −3.5 and a small ε₂.", "The remaining notes are on the crystal's structure and ground state.", "Learned potentials relaxed some other structures of this formula and put them higher, and DFT didn't calculate them, so one may still be lower."]}, "run_times": {"this_property": ["r²SCAN single point with independent-particle optics (6 atoms, 8×8×8 k-mesh, 62 empty bands, k·p interpolation between the k-points): 4.3 min on 4 vCPUs (AMD EPYC)."]}}